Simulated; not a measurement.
{"formula": "Sc6C3S", "space_group": "P2_1/m", "property": "relaxed structure and formation energy", "method": {"name": "r²SCAN", "program": "dft", "known_error": "On alloys and other crystals with few anions or none in our tests, it missed measured formation enthalpies by 0.05 eV per atom and volumes by 1.5% on average. Its competing phases and elements may have used any of our builds. Put on one zero, their energies agreed within 0.13 meV per atom in nine of ten, but about one magnetic run in fifty ended in another state."}, "notes": ["A learned potential took the relaxation's first steps, and DFT finished it. No distortion of lower symmetry was looked for, except any that an order of spins or orbitals brings, so the crystal may be unstable against one.", "The hull is built from a list of measured and predicted phases of these elements, in the same method. Most of those were relaxed by a learned potential and then loosely by DFT, which in a few left the potential's cell as it was.", "In our tests the cohesive energies of 22 transition metals missed by 0.4 eV per atom on average, and a compound carries its elements' errors in proportion.", "The states at the Fermi level are averaged over about 0.1 eV.", "A label such as Sc1 counts that element's sites, in the structure's order.", "The formation energy is relative to hcp Sc (ferromagnetic in r²SCAN, unlike the real metal; the moments lower that metal by about 40 meV per Sc atom), graphite and orthorhombic S₈.", "Our list of phases has no other structure of this formula, so none was compared.", "r²SCAN can give a metal moments that are too large, or that the real one lacks, and can choose the wrong order."], "caution": "Some of these results are doubtful; see the notes after them.", "structure": {"cell": {"a": 9.364, "b": 3.368, "c": 11.471, "beta": 113.8}, "sites": [["Sc", "2e", 0.0667, 0.25, 0.3883], ["Sc", "2e", 0.2529, 0.25, 0.7757], ["Sc", "2e", 0.4148, 0.25, 0.0694], ["Sc", "2e", 0.4358, 0.25, 0.5776], ["Sc", "2e", 0.7616, 0.25, 0.7544], ["Sc", "2e", 0.9155, 0.25, 0.0923], ["C", "2e", 0.0019, 0.25, 0.755], ["C", "2e", 0.3803, 0.25, 0.3701], ["C", "2e", 0.6643, 0.25, 0.0776], ["S", "2e", 0.7956, 0.25, 0.4175]], "relaxed_in": "r²SCAN", "before_relaxation": {"source": "a calculated one from the Alexandria database", "space_group": "P2_1/m", "cell": {"a": 9.436, "b": 3.372, "c": 11.436, "beta": 113.91}, "sites": [["Sc", "2e", 0.0633, 0.25, 0.3894], ["Sc", "2e", 0.2526, 0.25, 0.7759], ["Sc", "2e", 0.4167, 0.25, 0.0714], ["Sc", "2e", 0.4333, 0.25, 0.5764], ["Sc", "2e", 0.7623, 0.25, 0.7526], ["Sc", "2e", 0.9143, 0.25, 0.0918], ["C", "2e", 0.0031, 0.25, 0.756], ["C", "2e", 0.3833, 0.25, 0.3683], ["C", "2e", 0.6635, 0.25, 0.0758], ["S", "2e", 0.7949, 0.25, 0.4172]]}}, "values": {"formation_energy_eV_per_atom": -0.904, "energy_above_hull_meV_per_atom": 71, "cohesive_energy_eV_per_atom": 5.9, "band_gap_eV": 0.0, "states_at_fermi_level_per_eV_per_atom": 0.33, "unenhanced_sommerfeld_coefficient_mJ_per_K2_per_mol_of_atoms": 0.78, "density_g_per_cm3": 3.39, "volume_Å3_per_atom": 16.55, "magnetic_order": "ferromagnetic", "kind_of_order_is_decided_in_this_method": false, "net_moment_μB_per_formula_unit": 0.85, "dimensions_of_bonding": 3, "is_polar": false, "nearest_neighbours_Å": {"Sc–C": 2.22, "Sc–S": 2.67}, "neighbours": {"Sc1": "3 C (2 at 2.26 and 1 at 3.03 Å, the nearest two 96° apart), 3 S (2 at 2.67 and 1 at 2.69 Å) and 10 Sc at 3.11 to 3.68 Å [ScC₃S₃ octahedron, uneven bonds, angles 78 to 96°]", "Sc2": "3 C (1 at 2.26 and 2 at 2.28 Å), 2 S at 2.67 Å and 10 Sc at 3.09 to 3.37 Å", "Sc3": "3 C (2 at 2.28 and 1 at 2.30 Å) and 11 Sc at 3.09 to 3.51 Å", "Sc4": "3 C (1 at 2.22 and 2 at 2.31 Å), 2 S at 2.76 Å and 7 Sc at 2.90 to 3.37 Å", "Sc5": "3 C (1 at 2.25 and 2 at 2.26 Å) and 10 Sc at 2.90 to 3.55 Å", "Sc6": "3 C (1 at 2.29 and 2 at 2.33 Å) and 12 Sc at 3.09 to 3.55 Å", "C1 and C3": "6 Sc at 2.25 to 2.33 Å", "C2": "6 Sc (5 at 2.22 to 2.31 and 1 at 3.03 Å)", "S": "7 Sc (4 at 2.67, 1 at 2.69 and 2 at 2.76 Å)"}, "lowest_mixture_of_other_formulas": [{"formula": "Sc6C3S2", "space_group": "C2/m", "share_of_atoms": 0.55, "formation_energy_eV_per_atom": -1.3, "structure_is_from": "Alexandria"}, {"formula": "Sc2C", "space_group": "R-3m", "share_of_atoms": 0.45, "formation_energy_eV_per_atom": -0.579, "structure_is_by_analogy": true}], "energy_above_that_mixture_meV_per_atom": 71}, "notes_on_the_results": {"notes": ["Through its 3 C and 0 to 3 S, each Sc shares a face with 0 to 1 Sc, edges with 3 to 10 Sc, and corners with 9 to 12 Sc (Sc–C/S–Sc 92 to 179°).", "The magnetic order is undecided, since a rougher run with opposed spins, which are slight within the atomic spheres, ended near or below parallel spins and wasn't followed up."]}, "run_times": {"relaxation_and_ground_state": ["The learned potential PET-MAD, first guess at the structure, which DFT may not use (20 atoms): 14 s on 4 vCPUs (AMD EPYC).", "r²SCAN single point (20 atoms, 36 k-points, spin-polarised): 31 s on 4 vCPUs (AMD EPYC).", "r²SCAN single point, 12 runs: from 9 s (20 atoms, 144 k-points, light settings) to 73 s (40 atoms, 72 k-points, spin-polarised, light settings) on 16 vCPUs, summing to 6.0 min.", "r²SCAN relaxation, 2 runs (20 atoms, 140 k-points): 25 s (8 steps) and 44 s (spin-polarised, 6 steps) on 16 vCPUs (AMD EPYC).", "r²SCAN single point with band energies (20 atoms, 300 k-points, bands at 212 k-points, spin-polarised): 82 s on 16 vCPUs (AMD EPYC).", "Together these used 2.3 vCPU-hours."]}}